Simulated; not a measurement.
{"formula": "NiRh2Ir", "space_group": "Pmmm", "property": "a calculation that gave no result", "of": {"calculation": "magnetocrystalline anisotropy", "settings": {"functional": "r2SCAN", "self-consistent": false}}, "method": {"name": "magnetocrystalline anisotropy, for the crystal as relaxed in r²SCAN", "program": "dft"}, "notes": ["The remaining notes are on the crystal's structure and ground state.", "r²SCAN can give a metal moments that are too large, or that the real one lacks, and can choose the wrong order."], "structure": {"cell": {"a": 2.679, "b": 3.741, "c": 5.257}, "sites": [["Ni", "1a", 0, 0, 0], ["Rh", "2t", 0.5, 0.5, 0.2457], ["Ir", "1c", 0, 0, 0.5]], "relaxed_in": "r²SCAN", "starting_structure": "a calculated one from the Alexandria database"}, "ground_state": {"method": "r²SCAN", "program": "dft", "energy_above_hull_meV_per_atom": 28, "magnetic_order": "antiferromagnetic"}, "notes_on_the_results": {"notes": ["The anisotropy is not settled, since the finest k-mesh gives K = 0.84 MJ/m³, but only to within about 0.45. Spin–orbit coupling is added to the collinear state by second variation. In r²SCAN the spin moments within atomic spheres are Ni ±0.72, Rh ±0.21 μB. The finest k-mesh has 10,584 points, with 69 empty bands and a smearing of 0.1 eV."]}, "run_times": {"this_calculation": ["r²SCAN single point with force-theorem magnetic anisotropy, 3 runs (8 atoms, 392 k-points, spin-polarised): from 33 s to 6.0 min (10,584-point k-mesh for the non-self-consistent bands) on 16 vCPUs (Intel Xeon), summing to 8.4 min.", "pymatgen, Ewald sums of magnetic dipoles: 1 s on 4 vCPUs (Intel Xeon).", "Together these used 2.3 vCPU-hours."]}}